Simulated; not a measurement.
{"conductor": "RhAl (CsCl type)", "space_group": "Pm-3m (221)", "shape": "a free-standing (110) film", "atoms_in_the_bare_cut's_repeat": "Al14Rh14", "nominal_thickness_nm_at_r²SCAN's_lattice": 2.95, "series": ["The (110) films of RhAl (CsCl type)", "Conductors' bare films of about 3 nm in thickness"], "about": "The ballistic conductance counts the channels that are open along the current, with the atoms at rest. It's the most that this perfect periodic structure could pass, with ideal contacts, and isn't a resistivity: a real line conducts far less once it's longer than a mean free path, and roughness can scatter its surface's states most.", "method": "Plane-wave PAW DFT in VASP, in r²SCAN, PBEsol, RPBE and PBEsol+SOC, at 450 eV, with the datasets Al and Rh_pv, about 15 Å of vacuum and no dipole correction. The structure is r²SCAN's, and in PBEsol and RPBE it's scaled evenly to that method's own bulk volume, without being relaxed again. PBEsol+SOC adds spin–orbit coupling to PBEsol's converged potential, without further self-consistency. The self-consistent run, which gives the work function, has a Gaussian smearing of 0.06 eV, and k-points that span 60 Å or more. In its fixed potential we took the bands and their slopes at 176 k-points in r²SCAN. Our own script then continued each level linearly across its cell of that mesh, found the chemical potential at 300 K, and averaged the number of open channels over the electrons' energies. The bulk's values are calculated likewise, along the same direction. The nominal thickness is that of a layer that holds the conductor's atoms at the bulk's mean volume for an atom. The excess energy is at 0 K, over as much of the bulk crystal as its atoms make. 1 fΩ m² is 10⁻¹⁵ Ω m², and one quantum is 77.5 µS.", "structure_found_by": "It's a flat cut through the crystal. It keeps r²SCAN's bulk lattice along its plane, in the shortest repeat. PBEsol relaxed all its atoms, both as cut and from a shaken start with no symmetry. The shaken one ended no lower, to within 9 meV, so r²SCAN then relaxed the other. Longer repeats and other packings weren't searched, so it needn't be the lowest form, and a real film might reconstruct or break up. r²SCAN's relaxation has 0.1 eV of smearing, and k-points that span 40 Å or more. With those it also tried a start with parallel moments and one with mixed signs. No moment of 0.1 μB stayed that lowers the cell by 3 meV, so the final runs start with no spin.", "tests": "Our sums gave free electrons' exact conductance within 1% in one, two and three dimensions, but they can miscount at a node or a small gap, usually upwards, unless the mesh there is very fine. Several metals' bulk conductances are within about 1% of those that a second code, our DFT code, gave by another method, and CoSi's and CuAl2's within 3%. A finer mesh moved most tested bulks' by at most about 1%. In seven films, of Cu, Ru, Mo, NiAl, MoP, CoSi and NbAs, a cutoff of 600 eV, 5 Å more vacuum, denser k-points or a finer mesh for the bands moved r²SCAN's conductance by at most 1.1%, its excess energy by 0.4% and its work function by 0.03 eV (0.7%). ", "lab_check": "The conductance hasn't been checked against measurements. The work functions missed our check, on 24 clean faces of ten elements, in films of 1.5 nm or more, against Derry, Kern and Worth's recommended values (as arXiv:1902.07811 quotes them). On average r²SCAN's were 0.28 eV (5.9%) off, PBEsol's 0.20 eV (4.2%) and RPBE's 0.41 eV (8.7%), mostly too low, where our mark was 5%. Their changes between faces were 38 to 43% off, against a mark of 35%, though about 89% had the right sign.", "results": {"r²SCAN": {"ballistic_conductance_along": {"[001]": {"in_quanta_of_2e2_over_h_per_nm_of_width": 18.7, "per_area_of_the_cross_section_per_fOhm_m2": 0.49, "the_bulk's_per_fOhm_m2": 0.469, "over_the_bulk's": 1.05, "quanta_with_the_chemical_potential_shifted_by_eV": {"-0.2": 17.0, "-0.1": 18.0, "+0.1": 19.5, "+0.2": 21.4}, "conductivity_over_the_bulk's_if_all_states_had_one_lifetime": 0.901}, "[1-10]": {"in_quanta_of_2e2_over_h_per_nm_of_width": 13.6, "per_area_of_the_cross_section_per_fOhm_m2": 0.358, "the_bulk's_per_fOhm_m2": 0.412, "over_the_bulk's": 0.871, "quanta_with_the_chemical_potential_shifted_by_eV": {"-0.2": 13.1, "-0.1": 13.1, "+0.1": 14.5, "+0.2": 16.6}, "conductivity_over_the_bulk's_if_all_states_had_one_lifetime": 0.764}}, "density_of_states_at_the_chemical_potential_per_eV_and_atom_of_the_conductor": 0.245, "the_bulk's_density_of_states": 0.217, "work_function_eV": 4.94, "excess_energy_eV_per_atom": 0.11, "excess_energy_per_nominal_surface_J_m2": 1.96}, "PBEsol": {"lengths_scaled_by": 0.9982, "ballistic_conductance_along": {"[001]": {"in_quanta_of_2e2_over_h_per_nm_of_width": 19.2, "per_area_of_the_cross_section_per_fOhm_m2": 0.505, "the_bulk's_per_fOhm_m2": 0.482, "over_the_bulk's": 1.05, "quanta_with_the_chemical_potential_shifted_by_eV": {"-0.2": 17.6, "-0.1": 18.4, "+0.1": 20.0, "+0.2": 22.0}, "conductivity_over_the_bulk's_if_all_states_had_one_lifetime": 0.902}, "[1-10]": {"in_quanta_of_2e2_over_h_per_nm_of_width": 13.9, "per_area_of_the_cross_section_per_fOhm_m2": 0.367, "the_bulk's_per_fOhm_m2": 0.423, "over_the_bulk's": 0.869, "quanta_with_the_chemical_potential_shifted_by_eV": {"-0.2": 13.3, "-0.1": 13.1, "+0.1": 15.1, "+0.2": 17.8}, "conductivity_over_the_bulk's_if_all_states_had_one_lifetime": 0.758}}, "density_of_states_at_the_chemical_potential_per_eV_and_atom_of_the_conductor": 0.261, "the_bulk's_density_of_states": 0.233, "work_function_eV": 4.98, "excess_energy_eV_per_atom": 0.112, "excess_energy_per_nominal_surface_J_m2": 2.01}, "RPBE": {"lengths_scaled_by": 1.0138, "ballistic_conductance_along": {"[001]": {"in_quanta_of_2e2_over_h_per_nm_of_width": 19.1, "per_area_of_the_cross_section_per_fOhm_m2": 0.495, "the_bulk's_per_fOhm_m2": 0.479, "over_the_bulk's": 1.03, "quanta_with_the_chemical_potential_shifted_by_eV": {"-0.2": 17.1, "-0.1": 18.3, "+0.1": 20.1, "+0.2": 22.6}, "conductivity_over_the_bulk's_if_all_states_had_one_lifetime": 0.885}, "[1-10]": {"in_quanta_of_2e2_over_h_per_nm_of_width": 14.0, "per_area_of_the_cross_section_per_fOhm_m2": 0.364, "the_bulk's_per_fOhm_m2": 0.42, "over_the_bulk's": 0.868, "quanta_with_the_chemical_potential_shifted_by_eV": {"-0.2": 13.2, "-0.1": 13.3, "+0.1": 15.4, "+0.2": 18.5}, "conductivity_over_the_bulk's_if_all_states_had_one_lifetime": 0.759}}, "density_of_states_at_the_chemical_potential_per_eV_and_atom_of_the_conductor": 0.284, "the_bulk's_density_of_states": 0.254, "work_function_eV": 4.75, "excess_energy_eV_per_atom": 0.092, "excess_energy_per_nominal_surface_J_m2": 1.59}, "PBEsol+SOC": {"lengths_scaled_by": 0.9982, "ballistic_conductance_along": {"[001]": {"in_quanta_of_2e2_over_h_per_nm_of_width": 19.1, "per_area_of_the_cross_section_per_fOhm_m2": 0.502, "the_bulk's_per_fOhm_m2": 0.478, "over_the_bulk's": 1.05, "quanta_with_the_chemical_potential_shifted_by_eV": {"-0.2": 17.4, "-0.1": 18.1, "+0.1": 19.8, "+0.2": 21.7}, "conductivity_over_the_bulk's_if_all_states_had_one_lifetime": 0.893}, "[1-10]": {"in_quanta_of_2e2_over_h_per_nm_of_width": 13.7, "per_area_of_the_cross_section_per_fOhm_m2": 0.362, "the_bulk's_per_fOhm_m2": 0.422, "over_the_bulk's": 0.858, "quanta_with_the_chemical_potential_shifted_by_eV": {"-0.2": 13.0, "-0.1": 13.0, "+0.1": 14.9, "+0.2": 17.6}, "conductivity_over_the_bulk's_if_all_states_had_one_lifetime": 0.731}}, "density_of_states_at_the_chemical_potential_per_eV_and_atom_of_the_conductor": 0.263, "the_bulk's_density_of_states": 0.234}}, "agreement_on_the_conductance_per_area": {"[001]": {"range_across_methods_as_percent_of_their_mean": 3, "it_is": "within 3% of the bulk's in at least one method"}, "[1-10]": {"range_across_methods_as_percent_of_their_mean": 2, "it_is": "below the bulk's in every method"}}, "inside_the_film": {"about": "In r²SCAN. The shares of the conductance along [001] weigh each state by its projections on the atoms' spheres, which favour d orbitals.", "layers": 14, "spacings_of_the_top_layers_in_the_bulk_and_here_A": [[2.105, 2.109], [2.105, 2.1], [2.105, 2.104]], "percent_of_the_conductance_by_layer_from_the_top": [["AlRh", 12.3], ["AlRh", 7.8], ["AlRh", 6.2], ["AlRh", 5.7], ["AlRh", 5.9], ["AlRh", 6.0], ["AlRh", 6.3], ["AlRh", 6.3], ["AlRh", 6.0], ["AlRh", 5.9], ["AlRh", 5.7], ["AlRh", 6.2], ["AlRh", 7.8], ["AlRh", 12.3]], "surface_states": {"about": "States with over three quarters of their weight within 5 Å of the outermost atoms. We haven't tested which of them are topological.", "percent_of_the_conductance": 24, "percent_of_the_atoms_that_lie_there": 43}}, "structure_in_r²SCAN": {"repeat_A": [[2.9774, 0.0, 0.0], [0.0, 4.2107, 0.0]], "currents'_directions": {"[001]": [1.0, 0.0, 0.0], "[1-10]": [0.0, 1.0, 0.0]}, "atoms_A": [["Al", 1.489, 0.0, 7.432], ["Rh", 0.0, 2.105, 7.609], ["Al", 1.489, 2.105, 9.589], ["Rh", 0.0, 0.0, 9.67], ["Al", 1.489, 0.0, 11.715], ["Rh", 0.0, 2.105, 11.744], ["Al", 1.489, 2.105, 13.824], ["Rh", 0.0, 0.0, 13.843], ["Al", 1.489, 0.0, 15.934], ["Rh", 0.0, 2.105, 15.939], ["Al", 1.489, 2.105, 18.04], ["Rh", 0.0, 0.0, 18.041], ["Al", 1.489, 0.0, 20.146], ["Rh", 0.0, 2.105, 20.147], ["Al", 1.489, 2.105, 22.254], ["Rh", 0.0, 0.0, 22.253], ["Al", 1.489, 0.0, 24.36], ["Rh", 0.0, 2.105, 24.359], ["Al", 1.489, 2.105, 26.466], ["Rh", 0.0, 0.0, 26.461], ["Al", 1.489, 0.0, 28.576], ["Rh", 0.0, 2.105, 28.557], ["Al", 1.489, 2.105, 30.685], ["Rh", 0.0, 0.0, 30.656], ["Al", 1.489, 0.0, 32.811], ["Rh", 0.0, 2.105, 32.73], ["Al", 1.489, 2.105, 34.968], ["Rh", 0.0, 0.0, 34.791]]}, "run_times": ["r²SCAN relaxation of a bulk crystal, in VASP, 2 runs (2 atoms): 19 to 41 s each on 16 vCPUs (AMD EPYC, Intel Xeon).", "r²SCAN bands of a bulk crystal, in VASP (2 atoms): 330 s on 16 vCPUs (AMD EPYC).", "PBEsol relaxation of a bulk crystal, in VASP, 2 runs (2 atoms): 8 to 13 s each on 16 vCPUs (AMD EPYC).", "PBEsol bands of a bulk crystal, in VASP (2 atoms): 99 s on 16 vCPUs (AMD EPYC).", "RPBE relaxation of a bulk crystal, in VASP, 2 runs (2 atoms): 7 to 17 s each on 16 vCPUs (Intel Xeon).", "RPBE bands of a bulk crystal, in VASP (2 atoms): 109 s on 16 vCPUs (AMD EPYC).", "PBEsol bands with spin–orbit coupling of a bulk crystal, in VASP (2 atoms): 433 s on 16 vCPUs (AMD EPYC).", "PBEsol relaxation of a film, in VASP, 2 runs (28 atoms): 677 to 2,159 s each on 32 vCPUs (AMD EPYC).", "r²SCAN relaxation of a film, in VASP (28 atoms): 691 s on 32 vCPUs (AMD EPYC).", "r²SCAN single point of a film, in VASP, 2 runs (28 atoms): 2,962 to 3,479 s each on 32 vCPUs (Intel Xeon).", "r²SCAN bands of a film, in VASP (28 atoms): 5,961 s on 32 vCPUs (AMD EPYC).", "r²SCAN single point of a bulk crystal, in VASP (2 atoms): 133 s on 16 vCPUs (Intel Xeon).", "PBEsol bands of a film, in VASP (28 atoms): 1,546 s on 32 vCPUs (Intel Xeon).", "PBEsol single point of a bulk crystal, in VASP (2 atoms): 116 s on 16 vCPUs (Intel Xeon).", "RPBE bands of a film, in VASP (28 atoms): 1,710 s on 32 vCPUs (AMD EPYC).", "RPBE single point of a bulk crystal, in VASP (2 atoms): 53 s on 16 vCPUs (Intel Xeon).", "PBEsol bands with spin–orbit coupling of a film, in VASP (28 atoms): 5,111 s on 32 vCPUs (Intel Xeon)."]}